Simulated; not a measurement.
{"formula": "Mn3Al", "space_group": "I4/mmm", "property": "optical response and colour of a metal", "method": {"name": "r²SCAN", "program": "dft", "known_error": "In our tests on 21 metals, its reflectance near 633 nm missed the measured one by 4 percentage points in the median, but by 19 to 28 in copper, TiN and AuAl₂, and in an earlier test by 38 in VN."}, "notes": ["The spectrum is that of independent particles, without local fields or spin–orbit coupling. The free electrons' damping isn't calculated, but taken as 0.1 eV. The transitions between bands are smeared by 0.1 eV, and their lifetimes, which would smooth peaks and dips, are left out.", "A reflectance is a flat surface's at normal incidence, and the colour is that of its mirror reflection in daylight. They and ε are means over polarisations. The film is free-standing and has that mean ε, and the sunlight is AM1.5G. The sphere is far smaller than the wavelength, and a value for a range is a mean over photon energy.", "These are the figures of the magnetic order that is given, and can change much with that order. The plasma energy and colour can be far off if the moments are false.", "The lowest plasmon is taken as the first energy at which ε₁ rises through zero with an ε₂ under 2, or under 5 if that zero is sharp. The strongest peak of energy loss can lie far higher. Over 8 eV ε₁ often grazes zero, so the plasmon can be many eV wide, and another zero could have counted. Its energy hasn't been tested against measurement.", "The remaining notes are on the crystal's structure and ground state.", "r²SCAN can give a metal moments that are too large, or that the real one lacks, and can choose the wrong order.", "r²SCAN's large moments on Mn made several metals' volumes over 5% too large in our tests."], "caution": "The crystal's structure or ground state is in some doubt; see the notes after the results.", "values": {"unscreened_plasma_energy_of_free_electrons_eV": 3.38, "least_unscreened_plasma_energy_over_polarisations_eV": 3.11, "polarisation_of_plasmon_and_onset": "along c", "lowest_plasmon_eV": 16.81, "interband_onset_eV": null, "reflectance_percent": {"450 nm": 49, "550 nm": 51, "633 nm": 53, "650 nm": 53}, "permittivity_at_633_nm": {"ε1": 3.1, "ε2": 21}, "interband_ε2": {"0.5 eV": 63, "0.75 eV": 47, "1 eV": 29, "1.25 eV": 22, "1.5 eV": 20, "2 eV": 20, "3 eV": 15, "5 eV": 8.7}, "colour_CIELAB": {"L*": 77, "a*": 1, "b*": 2, "C*": 2}, "sunlight_absorbed_by_an_opaque_piece_percent": 45, "daylight_through_a_10_nm_film_percent": 24, "width_of_hyperbolic_range_eV": 0.0, "absorption_of_a_small_sphere_in_water_um2_per_um3": {"400 to 700 nm": 14, "700 to 1350 nm": 5.9}, "mean_interband_ε2_from_800_to_2500_nm": 34}, "structure": {"cell": {"a": 3.84, "c": 7.268}, "sites": [["Mn", "2a", 0, 0, 0], ["Mn", "4d", 0, 0.5, 0.25], ["Al", "2b", 0, 0, 0.5]], "relaxed_in": "r²SCAN", "starting_structure": "a calculated one from the Alexandria database"}, "ground_state": {"method": "r²SCAN", "program": "dft", "energy_above_hull_meV_per_atom": 0, "magnetic_order": "ferrimagnetic"}, "notes_on_the_results": {"notes": ["The DFT code found the electrons' ground state again for the spectrum, with its own PAW datasets, at the structure that an earlier build had relaxed. The spectrum's ε₁ includes, at each photon energy, the part from the empty bands above those that are summed, and from the atoms' cores where their datasets allow that.", "The free electrons' plasma energy is 3.38 eV (3.1 across c and 3.9 along c). The plasmon is given for light polarised along c, where the crystal conducts best. That polarisation's ε₁ first rises through zero at 2.21 eV, but with an ε₂ of 16 that is too damped to count as a plasmon. The lowest zero that is sharp, or has little loss, is the plasmon at 16.81 eV.", "For light polarised along c, the ε₂ of the transitions between bands is already over 1 at 0.3 eV, the lowest energy that is looked at, so no onset is given. A clear window, in which it stays under 1 just above the plasmon, is looked for only where the plasmon lies under 5 eV.", "At 633 nm, by axis, ε is 5.4 + 22i across c and −1.7 + 19i along c. Depending on the polarisation, it reflects 52% across c and 55% along c, a contrast of 3 points.", "The absorption of a small sphere of it in water has no strong, clear peak between 0.5 and 5 eV, but rises to 60 μm² per μm³ by 5 eV. The sphere's plasmon needs ε₁ near −3.5 and a small ε₂.", "From 1.25 eV to 2.20 eV, ε₁ is negative for one polarisation and positive for another, and that is the widest of several such stretches. But to count as hyperbolic it has to be larger in size than ε₂ in both, and no such range is 0.05 eV wide. Within that stretch it comes nearest at 1.96 eV, where ε is 5.4 + 22i across c and −1.7 + 19i along c.", "ε₁ only grazes zero at the plasmon of 16.81 eV, so a small change in ε₁ would remove that crossing. At energies just above the plasmon it stays under 0.04, and it turns negative again at 17.31 eV. Its widest positive stretch after that is from 17.40 eV to the spectrum's end, at 24.00 eV.", "The remaining notes are on the crystal's structure and ground state.", "The crystal's relaxation moved far from the starting structure.", "The crystal's relaxation began in space group Immm with 4 atoms in the primitive cell, and ended within 0.03 Å of the higher symmetry of space group I4/mmm."]}, "run_times": {"this_property": ["r²SCAN single point with independent-particle optics (4 atoms, 3,888 k-points, 35 empty bands, k·p interpolation between 972 of the k-points, spin-polarised): 19 s on 16 vCPUs (Intel Xeon)."]}}